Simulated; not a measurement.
{"formula": "Rb", "space_group": "Im-3m", "property": "relaxed structure and ground state", "method": {"name": "revPBE+D3", "program": "dft", "in_general": "The crystal is relaxed with density functional theory in a plane-wave PAW code, using revPBE+D3, with spin. That is revPBE, a GGA functional, with the D3(BJ) correction for dispersion forces. DFT starts from a learned potential's guess (PET-MAD or PET-OMat) where that lies near the starting structure, and from the starting structure too where the guess goes far. A few collinear magnetic orders are tried wherever a moment survives, and the relaxation keeps the starting symmetry unless such an order lowers it. All this is at 0 K, for perfectly ordered crystals, without zero-point energy, spin–orbit coupling or a Hubbard U."}, "values": {"volume_Å3_per_atom": 89.81, "density_g_per_cm3": 1.58, "formation_energy_eV_per_atom": 0.0, "band_gap_eV": 0.0, "magnetic_order": "none"}, "structure": {"cell": {"a": 5.642}, "sites": [["Rb", "2a", 0, 0, 0]], "relaxed_in": "revPBE+D3", "starting_structure": "a measured one from the Crystallography Open Database", "before_relaxation": {"space_group": "Im-3m", "cell": {"a": 5.609}, "sites": [["Rb", "2a", 0, 0, 0]]}}, "measured": ["Measured at 77 K: a = 5.609 Å (Kelly and Pearson, Canadian Journal of Physics, 1955; COD 9012877). The relaxed volume is 1.8% larger."], "notes_on_the_results": {"notes": ["Relaxed Rb: space group Im-3m, 1 atom in the primitive cell, 89.81 Å³ per atom, 1.58 g/cm³", "Neighbours: Rb has 8 Rb at 4.89 Å [cube].", "Formation energy: 0.000 eV per atom, from bcc Rb (space group Im-3m).", "Magnetism: no moments survive from a start with parallel spins. The first, coarse run had moments, which died in the relaxation.", "Band gap (revPBE+D3): none, so it is a metal. The density of states at the Fermi level, averaged over about 0.1 eV, is 0.90 per eV per atom."]}, "run_times": {"this_calculation": ["revPBE+D3 single point (1 atom, 5×5×5 k-mesh, spin-polarised): 1 s on 4 vCPUs (AMD EPYC).", "revPBE+D3 relaxation, 3 runs (1 atom): from 6 s to 13 s (both of those: 10×10×10 k-mesh, spin-polarised, 5 steps) on 4 vCPUs (AMD EPYC), summing to 26 s.", "revPBE+D3 single point with band energies (1 atom, 8×8×8 k-mesh, bands at 107 k-points): 1 s on 4 vCPUs (AMD EPYC).", "s-dftd3, D3 dispersion energies at several volumes (1 atom): 1 s on 4 vCPUs (AMD EPYC).", "Together these used 1.9 vCPU-minutes."]}}